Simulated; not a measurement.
{"formula": "W3Te2Se2S2", "space_group": "P3m1", "property": "Bader charges", "method": {"name": "r²SCAN+rVV10, with Bader's analysis of the density", "program": "our DFT code", "known_error": "In our tests on over 100 crystals, our DFT code's and VASP's mean charges of an element differed by 0.01 e in the median, and by about 0.3 e at most, in perchlorates, where our DFT code's match a calculation with all the electrons."}, "notes": ["Sites are numbered by element in the order of the structure's list, and are given only where an element's atoms differ by 0.05 e or more.", "A Bader charge is not an oxidation state: in a salt it's usually smaller, and in an alloy it also counts how the atoms share the space.", "Our own script averages the atoms' charges, and gives any maximum of the density on a bond between two like atoms of a non-metal or metalloid to those atoms.", "The values leave out spin–orbit coupling."], "caution": "The crystal's structure or ground state is in some doubt; see the notes after the results.", "structure": {"cell": {"a": 3.323, "c": 20.616}, "sites": [["W", "1a", 0, 0, 0], ["W", "1a", 0, 0, 0.3669], ["W", "1b", "1/3", "2/3", 0.6743], ["Te", "1b", "1/3", "2/3", 0.0916], ["Te", "1b", "1/3", "2/3", 0.9083], ["Se", "1b", "1/3", "2/3", 0.2865], ["Se", "1b", "1/3", "2/3", 0.4472], ["S", "1a", 0, 0, 0.6009], ["S", "1a", 0, 0, 0.7478]], "relaxed_in": "r²SCAN+rVV10", "starting_structure": "a calculated one from the Alexandria database"}, "values": {"mean_charges_e": {"W": 1.11, "Te": -0.31, "Se": -0.59, "S": -0.77}, "charges_of_unlike_sites_e": {"W1": 0.65, "W2": 1.18, "W3": 1.5}, "mean_basin_volumes_Å3": {"W": 14.6, "Te": 28.8, "Se": 25.6, "S": 22.3}}, "ground_state": {"method": "r²SCAN+rVV10", "program": "our DFT code", "energy_above_hull_meV_per_atom": 81, "magnetic_order": "none"}, "notes_on_the_results": {"notes": ["The remaining notes are on the crystal's structure and ground state.", "In r²SCAN+rVV10, a gap as narrow as this crystal's is often half the real one, or less.", "Spin–orbit coupling takes the ground state's density of states at the Fermi level from 0.00 to 0.04 per eV per atom."]}, "run_times": {"this_property": ["Our DFT code, r²SCAN+rVV10 single point with Bader charges (9 atoms, 450 k-points): 64 s on 4 vCPUs (AMD EPYC)."]}}